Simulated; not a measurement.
{"formula": "Ni2CuAl3", "space_group": "P4/mmm", "property": "plasma frequency and Fermi velocity", "method": {"name": "r²SCAN", "program": "The DFT code and BoltzTraP2 26.3.1", "known_error": "In our tests on 28 metals, its plasma frequencies missed the measured ones by 13% in the median and were mostly too high, most of all in the magnets Fe and FeSn, at 1.7 and 2.6 times the measured."}, "notes": ["BoltzTraP2 interpolated the bands from 624 irreducible k-points. The sums over the Fermi surface are at 300 K, without spin–orbit coupling. The plasma frequency is Drude's, unscreened. All electrons are taken to have one mean free path λ, which isn't calculated. Correlations that make electrons heavier are left out."], "values": {"plasma_frequency_eV": 6.53, "rms_fermi_velocity_1e5_m_per_s": 8.09, "resistivity_times_mean_free_path_1e-16_ohm_m2": 9.76, "lowest_plasma_frequency_eV": 5.57, "highest_plasma_frequency_eV": 6.96, "resistivity_times_mean_free_path_along_best_axis_1e-16_ohm_m2": 8.84, "resistivity_times_mean_free_path_along_worst_axis_1e-16_ohm_m2": 12.3}, "structure": {"cell": {"a": 2.896, "c": 8.65}, "sites": [["Ni", "2g", 0, 0, 0.3361], ["Cu", "1a", 0, 0, 0], ["Al", "1d", 0.5, 0.5, 0.5], ["Al", "2h", 0.5, 0.5, 0.1766]], "relaxed_in": "r²SCAN", "starting_structure": "a calculated one from the Alexandria database"}, "ground_state": {"method": "r²SCAN", "program": "dft", "energy_above_hull_meV_per_atom": 13, "magnetic_order": "none"}, "notes_on_the_results": {"notes": ["The plasma frequency is 6.96 eV in the ab plane and 5.57 along c, with a root mean square of 6.53. On their own k-mesh, these sums have 0.30 states per eV and atom at the Fermi level.", "The resistivity times λ is 8.84 × 10⁻¹⁶ Ω m² in the ab plane and 12.3 along c, with a harmonic mean of 9.76."]}, "run_times": {"this_property": ["r²SCAN single point with band energies, 4 runs (6 atoms, 588 k-points): from 6 s (bands at 270 k-points) to 12 s (bands at 320 k-points) on 4 vCPUs (AMD EPYC), summing to 38 s.", "r²SCAN single point with band energies (6 atoms, 588 k-points, bands at 624 k-points): 8 s on 16 vCPUs (AMD EPYC).", "BoltzTraP2, band interpolation and Boltzmann transport, 3 runs (6 atoms, 4 bands): from 9 s (270 irreducible k-points) to 11 s (624 irreducible k-points) on 4 vCPUs (Intel Xeon), summing to 31 s.", "Together these used 6.7 vCPU-minutes."]}}